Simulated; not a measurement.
{"material": "amorphous Si₅₁Mg₄₉ oxide", "family": "silicate glasses and oxynitrides", "design": {"base": "Si", "second": "Mg", "second_percent": 49, "third": null, "third_percent": 0, "fourth": null, "fourth_percent": 0, "nitrogen": 0}, "nominal_atomic_percent": {"Mg": 19.52, "O": 60.16, "Si": 20.32}, "method": "One cell of this glass, which learned potentials quenched from the melt and DFT then relaxed. One cell's values scatter about the glass's. Springs kept the hot anions from pairing. So fast a quench leaves more disorder than a real glass has, and the composition may really crystallise or unmix. VASP then calculated the cells in r²SCAN+rVV10 at one k-point, without spin. A learned potential proposes how the ions follow a strain or a field, and directions in which it slides are pinned. That can leave one cell's modulus a fifth too high. The moduli are Voigt's averages, an upper bound. Neighbours are counted within 1.32 times the cation's usual distance to its three nearest anions, and their means are over the cations. The mean bond length averages each kind of bond's median. The formation energy is from the elements' crystals and molecules, with no correction. The electrons' responses are plain r²SCAN's. The spectrum is of independent electrons on a finer mesh, with the empty bands raised by HSE06's shift. Tauc's line is fitted where α is 30,000 to 200,000 per cm, and no gap is given where it ends well below the cells' lowest transitions. The index is at 633 nm, from ε∞ in a finite field, with that spectrum's dispersion.", "check_against_measurements": {"summary": "Against measurements on dense films and bulk glasses of oxides and oxynitrides, this method's mean error, and its root-mean-square error in a change, were: density 1% low and 5% (45 cases); Young's modulus 18% low and 21% (29 cases); index 1% high and 3% (34 cases); dielectric constant κ 3% low and 37% (76 cases); Tauc gap 13% low and 23% (31 cases, and 1 with no value). Over amorphous materials of all sorts, they were 1% high and 2% for 50 bond lengths, and 1% high and 13% for 53 coordination numbers. No formation energy or thermal conductivity was compared.", "properties": {"density": {"bar": "met", "least_change_taken_as_resolved": "12%"}, "Young's modulus": {"bar": "missed, with an error in a change of 21% (23% among films), against a bar of 11% and 64% for predicting no change", "least_change_taken_as_resolved": "26%"}, "refractive index": {"bar": "missed, with an error in a change of 4.1% among films, against a bar of 3.5% and 19% for predicting no change", "least_change_taken_as_resolved": "7%"}, "dielectric constant κ": {"bar": "missed, with an error in a change of 37% (45% among films), against a bar of 15% and 90% for predicting no change", "least_change_taken_as_resolved": "57%"}, "Tauc gap": {"bar": "missed, with an error in a change of 23%, against a bar of 9% and 39% for predicting no change", "least_change_taken_as_resolved": "26%"}, "mean bond length": {"bar": "missed, with an error in a change of 2.7% among films, against a bar of 2% and 22% for predicting no change", "least_change_taken_as_resolved": "4%"}, "mean coordination number": {"bar": "missed, with an error in a change of 13% (15% among films), against a bar of 10% and 69% for predicting no change", "least_change_taken_as_resolved": "17%"}}}, "atoms_in_the_cell": {"Mg": 19, "O": 59, "Si": 20}, "density_g_per_cm3": 2.771, "youngs_modulus_gpa": 93.692, "mean_coordination": 4.385, "mean_bond_length_angstrom": 1.838, "formation_energy_ev_per_atom": -2.981, "static_dielectric_constant": 6.893, "refractive_index": 1.588, "tauc_gap_ev": 5.942, "bulk_modulus_gpa": 68.668, "shear_modulus_gpa": 36.811, "electronic_dielectric_constant": 2.487, "hse06_gap_between_levels_at_gamma_ev": 5.401, "failures": [], "structure_from_the_learned_potential": {"cubic_cell_side_angstrom": 10.575, "positions_angstrom": {"Mg": [[7.695, 3.603, 5.535], [10.288, 2.919, 3.165], [10.46, 9.426, 2.24], [0.291, 5.854, 1.799], [8.41, 7.228, 6.689], [0.386, 7.598, 8.673], [6.962, 9.633, 9.106], [3.977, 0.79, 7.089], [0.944, 2.124, 7.059], [6.907, 1.355, 7.39], [8.472, 7.717, 0.631], [2.521, 9.17, 6.018], [3.06, 8.834, 3.054], [1.964, 5.526, 6.801], [5.881, 8.329, 5.759], [7.118, 2.595, 2.441], [5.752, 7.737, 1.445], [10.342, 10.476, 4.887], [3.415, 5.198, 0.569]], "O": [[8.269, 2.72, 7.403], [6.571, 8.092, 7.654], [8.403, 4.094, 9.761], [6.587, 9.775, 4.371], [6.096, 5.6, 8.268], [8.92, 5.376, 6.618], [4.009, 8.366, 4.951], [1.02, 8.908, 4.78], [10.201, 0.434, 1.188], [3.107, 5.169, 4.952], [2.035, 6.477, 0.849], [4.967, 6.517, 3.46], [10.38, 10.257, 9.142], [3.694, 4.45, 2.452], [0.441, 6.266, 5.356], [2.793, 2.141, 7.889], [5.576, 0.891, 5.975], [8.273, 9.649, 10.528], [8.803, 5.847, 1.187], [9.117, 9.676, 3.686], [8.059, 10.375, 7.619], [5.223, 5.822, 1.062], [4.893, 6.392, 6.073], [7.502, 1.853, 4.411], [0.036, 3.088, 8.708], [10.48, 7.782, 0.119], [0.701, 1.324, 3.915], [6.327, 4.213, 3.119], [7.671, 7.711, 4.999], [5.914, 3.819, 6.296], [2.911, 2.728, 4.223], [6.642, 7.68, 10.154], [4.668, 9.298, 1.972], [1.734, 9.009, 1.643], [1.146, 4.381, 3.04], [0.785, 5.679, 8.564], [2.57, 0.562, 5.641], [3.639, 9.559, 7.675], [8.772, 1.543, 9.731], [5.763, 0.773, 8.969], [4.697, 3.058, 9.594], [2.262, 7.491, 7.23], [8.902, 3.234, 1.815], [10.458, 0.469, 6.699], [2.407, 7.062, 3.739], [4.333, 7.322, 9.041], [2.078, 8.43, 9.59], [0.802, 3.96, 6.298], [5.478, 1.13, 3.091], [10.481, 7.376, 2.95], [3.052, 0.342, 3.048], [2.36, 4.007, 9.777], [4.251, 1.002, 0.664], [0.104, 4.413, 0.361], [9.788, 8.445, 7.391], [9.405, 3.961, 4.57], [3.718, 4.629, 7.651], [6.563, 2.149, 0.667], [7.442, 8.156, 2.32]], "Si": [[0.758, 4.372, 9.463], [0.849, 7.382, 4.227], [10.129, 4.843, 5.7], [1.491, 7.952, 0.485], [5.947, 7.112, 8.815], [8.931, 2.864, 8.841], [9.635, 10.056, 7.7], [5.229, 5.042, 6.982], [5.417, 1.719, 10.286], [6.29, 0.808, 4.515], [3.876, 6.695, 4.68], [5.235, 5.16, 2.547], [8.984, 4.359, 0.684], [7.797, 8.755, 3.765], [2.294, 1.246, 4.204], [3.159, 8.217, 8.392], [9.429, 0.205, 10.413], [4.44, 0.314, 2.11], [3.425, 3.366, 8.679], [2.609, 4.214, 3.676]]}}, "structure_relaxed_by_dft": {"cubic_cell_side_angstrom": 10.564, "positions_angstrom": {"Mg": [[7.684, 3.616, 5.522], [10.28, 2.912, 3.152], [10.459, 9.425, 2.251], [0.291, 5.84, 1.799], [8.393, 7.216, 6.682], [0.398, 7.586, 8.653], [6.951, 9.628, 9.097], [3.968, 0.793, 7.085], [0.951, 2.123, 7.051], [6.9, 1.35, 7.372], [8.461, 7.714, 0.634], [2.513, 9.167, 6.017], [3.06, 8.825, 3.059], [1.963, 5.524, 6.789], [5.866, 8.337, 5.763], [7.116, 2.588, 2.443], [5.75, 7.728, 1.449], [10.325, 10.474, 4.89], [3.42, 5.201, 0.569]], "O": [[8.259, 2.714, 7.383], [6.567, 8.079, 7.651], [8.39, 4.1, 9.737], [6.578, 9.76, 4.364], [6.097, 5.583, 8.262], [8.903, 5.364, 6.607], [4.001, 8.368, 4.947], [1.024, 8.908, 4.761], [10.192, 0.436, 1.202], [3.101, 5.167, 4.953], [2.031, 6.467, 0.849], [4.965, 6.515, 3.459], [10.372, 10.242, 9.142], [3.695, 4.45, 2.452], [0.438, 6.259, 5.347], [2.79, 2.148, 7.882], [5.563, 0.876, 5.967], [8.259, 9.646, 10.52], [8.783, 5.846, 1.188], [9.11, 9.653, 3.698], [8.048, 10.364, 7.612], [5.228, 5.816, 1.062], [4.883, 6.393, 6.075], [7.501, 1.844, 4.411], [0.04, 3.086, 8.693], [10.466, 7.774, 0.111], [0.699, 1.322, 3.909], [6.339, 4.21, 3.127], [7.643, 7.687, 4.998], [5.898, 3.809, 6.281], [2.916, 2.723, 4.215], [6.644, 7.66, 10.152], [4.66, 9.283, 1.962], [1.733, 8.998, 1.65], [1.143, 4.376, 3.035], [0.79, 5.674, 8.544], [2.564, 0.561, 5.641], [3.649, 9.548, 7.667], [8.768, 1.546, 9.717], [5.757, 0.778, 8.959], [4.701, 3.067, 9.585], [2.259, 7.486, 7.221], [8.89, 3.227, 1.809], [10.457, 0.468, 6.701], [2.405, 7.053, 3.736], [4.332, 7.308, 9.04], [2.081, 8.427, 9.583], [0.81, 3.956, 6.287], [5.471, 1.125, 3.084], [10.467, 7.369, 2.938], [3.048, 0.338, 3.047], [2.357, 4.006, 9.776], [4.241, 1.008, 0.658], [0.093, 4.418, 0.357], [9.78, 8.434, 7.377], [9.399, 3.949, 4.557], [3.712, 4.635, 7.651], [6.564, 2.148, 0.671], [7.434, 8.149, 2.315]], "Si": [[0.756, 4.371, 9.453], [0.846, 7.375, 4.217], [10.12, 4.833, 5.69], [1.487, 7.946, 0.486], [5.947, 7.094, 8.813], [8.923, 2.864, 8.823], [9.626, 10.045, 7.699], [5.22, 5.037, 6.975], [5.414, 1.723, 10.276], [6.279, 0.803, 4.508], [3.873, 6.693, 4.679], [5.241, 5.155, 2.551], [8.96, 4.358, 0.68], [7.786, 8.733, 3.766], [2.293, 1.245, 4.202], [3.162, 8.208, 8.386], [9.421, 0.212, 10.411], [4.429, 0.312, 2.102], [3.422, 3.37, 8.677], [2.606, 4.212, 3.676]]}}, "run_times": ["melt and quench on the learned potential PET-MAD-S 1.6 (with VASP's single points, to correct its pressure), 5 runs (98 atoms): 5,030 to 7,234 s each on 4 vCPUs (AMD EPYC).", "r²SCAN+rVV10 relaxation in VASP, 6 runs (98 to 100 atoms): 209 to 387 s each on 16 vCPUs (AMD EPYC, Intel Xeon).", "r²SCAN response to a field in VASP, 4 runs (98 to 100 atoms): 460 to 897 s each on 16 vCPUs (AMD EPYC).", "r²SCAN response to a field in VASP (again, by damped steps, as the Born charges had missed their sum rule) (98 atoms): 1,022 s on 16 vCPUs (AMD EPYC).", "r²SCAN+rVV10 force constants in VASP, 4 runs (98 to 100 atoms): 351 to 596 s each on 16 vCPUs (AMD EPYC).", "r²SCAN+rVV10 elastic constants in VASP, 6 runs (98 to 100 atoms): 483 to 2,092 s each on 16 vCPUs (AMD EPYC, Intel Xeon).", "HSE06 levels in VASP, 4 runs (98 to 100 atoms): 81 to 159 s each on 16 vCPUs (AMD EPYC, Intel Xeon).", "r²SCAN optical spectrum in VASP, 4 runs (98 to 100 atoms): 279 to 637 s each on 16 vCPUs (AMD EPYC, Intel Xeon).", "melt and quench on the learned potential PET-MAD-S 1.6 (100 atoms): 4,857 s on 4 vCPUs (AMD EPYC)."]}